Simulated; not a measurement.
{"material": "amorphous SiO₂/largely crystalline HfO₂ with an oxide layer of 50% Sn and 50% Te", "family": "dipole layers between amorphous silica and largely crystalline hafnia", "design": {"dopant": "Sn", "codopant": "Te", "share": 50}, "added_cations_1e14_per_cm2": {"Sn": 3.63, "Te": 3.63}, "method": "Learned potentials made this structure. NEP89 quenched the two films, and PET-MAD relaxed them, and then, with every mass set to 25 u, melted the middle of the stack at 5000 K, held it at 3200 K for 4.5 ps, cooled it to 1400 K in 9 ps and then to 100 K, and relaxed it. r²SCAN at 500 eV (PAW, Γ point, dipole correction) then relaxed it for up to 12 steps, towards 0.12 eV/Å. Atoms tagged 0 stayed where the potentials put them, and those tagged 2 moved as one body. The undoped stacks' and crystalline oxides' values were calculated beforehand in the DFT code, with the same PAW files. A threshold shift is the vacuum step of a blank, which is the same stack with a layer of HfO₂, less this stack's.", "check_against_measurements": "This method missed its check: for six elements, differences between mean shifts were 0.32 V off, where 0.25 was allowed and predicting no change gives 0.44. That supports a large change's direction, and not its size. The other quantities are unchecked. No measured shift was compared for Sn. No measured shift was compared for Te.", "limits": "There is no silicon channel, gate metal or fixed charge, and the layer was put at the interface by hand. The potentials have no explicit long-range electrostatics. PET-MAD's energies favour large dipoles more than r²SCAN's do, so it probably exaggerates differences between layers. The slab's free faces can set its gap. The melt's height is fixed by an assumed volume for each oxide, which the added thickness mostly repeats.", "note": "This is one small glass. Its step scatters from glass to glass by 0.6 to 1.2 V, depending on the layer, so only the mean of many is a prediction. A state's shares are as the DFT code divides it among the atoms, and another division would give other shares.", "zero_of_the_shifts": "The blank only adds HfO₂ to HfO₂, which should shift nothing, yet its vacuum step lies 0.26 ± 0.05 V from that of the stack with no layer, for an unknown cause. So the zero of these shifts is unsure by about that much, and those from the blank were mostly more negative than the measured ones.", "threshold_shift_of_all_cells_V": {"mean": -0.39, "standard_error": 0.078, "cells": 126, "mean_from_the_stack_with_no_layer": -0.134}, "r2SCAN": {"vacuum_step_hafnia_less_silica_eV": -1.14, "slab_gap_eV": 3.411, "highest_filled_state_shares": {"O": 0.93, "Si": 0.0, "Hf": 0.04, "Sn": 0.01, "Te": 0.02}, "lowest_empty_state_shares": {"O": 0.54, "Si": 0.0, "Hf": 0.1, "Sn": 0.33, "Te": 0.03}, "threshold_shift_V": 0.134, "largest_force_left_eV_per_angstrom": 0.391, "dopants": {"Sn": {"effective_coordination_number": 4.97, "oxygen_bond_angstrom": 2.027, "share_of_its_oxygens_on_Si": 0.16, "share_of_its_oxygens_on_Hf": 0.58}, "Te": {"effective_coordination_number": 3.34, "oxygen_bond_angstrom": 1.927, "share_of_its_oxygens_on_Si": 0.08, "share_of_its_oxygens_on_Hf": 0.54}}, "Si_O_Si_bridges": 46, "oxygens_on_one_Si": 4, "O_O_bonds": 0}, "structure_from_the_learned_potentials": {"cell_angstrom": [10.5, 10.5, 30.0], "elements": "O Si O Si O O O O O O Si O Si O O O O Si O Si O O O Si O O Si O O O O Si Si Si O O Si O Si O O O O O O O Si Si Si O Si O Si Si O Si O O O O Si O Si Si O O O O O O Si O O Hf O O Hf Hf Hf Hf O Hf O O Hf O Hf Hf Hf Hf O Hf O O O Hf O O Hf Hf O O O O O O O O O O O Hf Hf O O O O O Hf O Hf Hf O Hf Hf O O O Hf O O O O O O O Hf O O O O O O O Sn O O Sn O O Sn Te O O O O O O O O Te O Te O O Sn Te O", "tags": "011100111010010010100100011001100000111000110001110100000111101111111011211212222112122221111221122112222122121211212221211211122221121111121211111111111111111111111111", "positions_angstrom": [[3.092, 1.121, 7.8], [9.465, 8.155, 11.379], [5.293, 5.757, 10.093], [6.4, 9.05, 11.378], [2.183, 6.984, 6.008], [3.866, 6.94, 8.049], [1.764, 2.31, 9.712], [0.192, 7.583, 10.514], [2.705, 1.191, 11.921], [9.058, 6.115, 8.718], [1.825, 10.355, 11.523], [5.565, 9.463, 7.641], [1.804, 0.98, 8.765], [0.226, 4.995, 10.302], [3.583, 2.873, 5.986], [0.832, 9.074, 6.647], [9.322, 1.808, 10.268], [8.568, 6.41, 7.207], [0.349, 0.428, 11.994], [7.041, 9.083, 8.203], [3.903, 4.361, 8.283], [8.395, 6.935, 11.138], [1.005, 6.893, 8.32], [4.42, 4.039, 6.768], [9.868, 6.897, 6.318], [5.327, 7.884, 11.599], [6.68, 1.33, 12.043], [9.535, 0.22, 5.639], [8.294, 2.97, 8.268], [6.085, 2.053, 13.368], [5.795, 0.026, 11.66], [8.001, 0.454, 6.172], [0.483, 0.132, 6.374], [3.167, 1.306, 6.194], [6.786, 10.088, 5.434], [8.024, 4.979, 6.585], [2.877, 5.288, 11.747], [6.67, 5.556, 12.353], [8.118, 5.428, 11.656], [7.524, 7.674, 7.449], [7.779, 2.079, 5.993], [0.487, 0.898, 7.82], [6.867, 8.95, 9.809], [9.358, 4.973, 12.628], [7.997, 10.326, 7.701], [5.934, 3.531, 6.975], [3.774, 6.914, 6.405], [8.106, 2.825, 9.882], [2.088, 2.551, 11.278], [8.24, 0.914, 12.436], [7.532, 3.424, 6.917], [3.181, 3.705, 11.531], [3.947, 5.738, 9.156], [5.308, 9.598, 6.044], [4.627, 8.132, 5.693], [0.841, 7.464, 6.796], [4.285, 0.281, 5.627], [6.79, 2.173, 10.64], [2.185, 9.054, 12.372], [9.147, 9.611, 10.693], [9.401, 0.587, 11.322], [4.343, 5.45, 5.94], [10.499, 6.372, 9.455], [5.401, 6.282, 11.645], [8.104, 4.312, 10.503], [1.484, 5.534, 12.531], [0.729, 3.102, 12.032], [2.771, 5.926, 10.252], [7.466, 8.814, 12.597], [1.712, 0.873, 5.562], [0.268, 4.649, 11.898], [4.503, 5.076, 16.655], [3.672, 3.149, 22.56], [3.187, 6.697, 16.676], [0.13, 3.389, 19.17], [8.872, 8.396, 24.514], [3.561, 9.958, 17.048], [10.169, 3.144, 24.142], [2.258, 8.397, 23.041], [4.921, 3.145, 24.144], [6.393, 10.145, 22.752], [6.538, 1.376, 19.165], [6.314, 3.002, 16.099], [8.922, 6.644, 22.556], [9.146, 10.114, 20.463], [8.872, 1.398, 24.514], [10.169, 6.644, 24.142], [10.17, 10.144, 24.143], [7.506, 1.395, 23.038], [1.505, 4.879, 18.927], [5.024, 8.297, 20.328], [3.952, 3.15, 20.472], [0.468, 6.879, 14.908], [8.921, 10.144, 22.557], [3.623, 8.398, 24.518], [8.87, 6.86, 20.344], [2.7, 10.238, 18.952], [3.623, 4.901, 24.518], [2.257, 4.898, 23.042], [4.091, 6.402, 20.508], [8.292, 7.163, 15.208], [0.813, 4.895, 24.564], [3.623, 1.398, 24.517], [8.873, 4.896, 24.515], [1.144, 6.647, 22.753], [0.012, 9.774, 14.918], [8.923, 3.145, 22.556], [6.066, 8.394, 24.562], [7.936, 10.29, 18.716], [6.394, 3.144, 22.753], [5.036, 4.734, 20.908], [4.92, 10.144, 24.143], [1.304, 1.495, 19.195], [1.605, 5.437, 17.022], [6.065, 1.394, 24.565], [5.461, 6.155, 18.861], [1.144, 3.145, 22.755], [1.144, 10.147, 22.754], [7.507, 4.895, 23.039], [5.046, 1.376, 20.577], [2.256, 1.396, 23.043], [1.287, 8.252, 19.185], [2.48, 8.473, 20.871], [7.506, 8.395, 23.039], [3.967, 10.084, 20.477], [2.168, 8.453, 17.259], [5.309, 3.142, 18.708], [3.672, 10.146, 22.559], [4.92, 6.644, 24.142], [6.393, 6.644, 22.752], [3.672, 6.648, 22.558], [8.256, 4.933, 20.77], [10.254, 8.444, 20.584], [0.815, 8.395, 24.566], [10.035, 1.256, 16.614], [7.895, 2.758, 18.743], [9.0, 3.062, 20.328], [2.469, 4.892, 20.86], [7.864, 7.32, 18.616], [0.815, 1.394, 24.566], [2.634, 3.105, 18.918], [6.065, 4.894, 24.564], [2.09, 1.168, 17.05], [2.478, 1.39, 20.887], [6.103, 8.203, 18.596], [2.462, 10.1, 15.135], [3.053, 7.35, 14.848], [9.243, 10.008, 17.185], [0.129, 10.136, 18.757], [10.252, 1.35, 20.572], [1.561, 8.447, 14.179], [1.05, 1.001, 15.428], [4.866, 0.661, 15.872], [7.751, 8.504, 20.959], [2.795, 6.639, 18.944], [5.278, 10.224, 18.596], [7.69, 1.336, 20.879], [1.885, 10.253, 9.878], [9.988, 8.301, 12.914], [7.84, 9.882, 15.773], [5.005, 2.304, 14.996], [10.054, 8.127, 17.276], [9.752, 6.53, 16.264], [4.132, 5.855, 12.546], [0.146, 6.364, 19.35], [8.574, 8.911, 14.236], [6.023, 4.62, 17.672], [4.751, 8.193, 17.086]]}, "structure_after_r2SCAN": {"cell_angstrom": [10.5, 10.5, 30.0], "elements": "O Si O Si O O O O O O Si O Si O O O O Si O Si O O O Si O O Si O O O O Si Si Si O O Si O Si O O O O O O O Si Si Si O Si O Si Si O Si O O O O Si O Si Si O O O O O O Si O O Hf O O Hf Hf Hf Hf O Hf O O Hf O Hf Hf Hf Hf O Hf O O O Hf O O Hf Hf O O O O O O O O O O O Hf Hf O O O O O Hf O Hf Hf O Hf Hf O O O Hf O O O O O O O Hf O O O O O O O Sn O O Sn O O Sn Te O O O O O O O O Te O Te O O Sn Te O", "tags": "011100111010010010100100011001100000111000110001110100000111101111111011211212222112122221111221122112222122121211212221211211122221121111121211111111111111111111111111", "positions_angstrom": [[3.092, 1.121, 7.8], [9.439, 8.209, 11.251], [5.3, 5.714, 10.074], [6.142, 9.074, 11.289], [2.183, 6.984, 6.008], [3.866, 6.94, 8.049], [1.724, 2.32, 9.69], [0.204, 7.554, 10.526], [2.621, 1.207, 11.91], [9.058, 6.115, 8.718], [1.776, 10.358, 11.488], [5.565, 9.463, 7.641], [1.804, 0.98, 8.765], [0.207, 4.981, 10.287], [3.583, 2.873, 5.986], [0.832, 9.074, 6.647], [9.308, 1.872, 10.26], [8.568, 6.41, 7.207], [0.28, 0.443, 11.876], [7.041, 9.083, 8.203], [3.903, 4.361, 8.283], [8.353, 7.0, 11.067], [1.005, 6.893, 8.32], [4.42, 4.039, 6.768], [9.868, 6.897, 6.318], [5.061, 7.894, 11.395], [6.596, 1.333, 11.834], [9.535, 0.22, 5.639], [8.294, 2.97, 8.268], [6.136, 2.274, 13.065], [5.602, 0.089, 11.538], [8.001, 0.454, 6.172], [0.483, 0.132, 6.374], [3.167, 1.306, 6.194], [6.786, 10.088, 5.434], [8.024, 4.979, 6.585], [2.846, 5.28, 11.747], [6.648, 5.698, 12.347], [8.078, 5.506, 11.63], [7.524, 7.674, 7.449], [7.779, 2.079, 5.993], [0.487, 0.898, 7.82], [6.794, 8.975, 9.795], [9.326, 5.063, 12.595], [7.997, 10.326, 7.701], [5.934, 3.531, 6.975], [3.774, 6.914, 6.405], [8.092, 2.868, 9.857], [2.014, 2.561, 11.262], [8.109, 0.769, 12.257], [7.532, 3.424, 6.917], [3.122, 3.695, 11.524], [3.947, 5.738, 9.156], [5.308, 9.598, 6.044], [4.627, 8.132, 5.693], [0.841, 7.464, 6.796], [4.285, 0.281, 5.627], [6.746, 2.127, 10.426], [2.102, 9.077, 12.35], [9.124, 9.614, 10.467], [9.348, 0.559, 11.185], [4.343, 5.45, 5.94], [10.505, 6.357, 9.449], [5.34, 6.315, 11.605], [8.024, 4.328, 10.532], [1.46, 5.528, 12.529], [0.66, 3.116, 12.026], [2.769, 5.923, 10.249], [7.05, 8.758, 12.581], [1.712, 0.873, 5.562], [0.234, 4.674, 11.893], [4.996, 5.311, 15.86], [4.047, 3.636, 21.988], [3.768, 6.961, 16.322], [0.49, 3.843, 18.641], [9.248, 8.883, 23.943], [3.93, 10.436, 16.511], [10.545, 3.631, 23.571], [2.633, 8.884, 22.47], [5.297, 3.632, 23.572], [6.768, 10.632, 22.18], [6.922, 1.832, 18.594], [6.8, 3.489, 15.529], [9.297, 7.131, 21.985], [9.531, 10.605, 19.895], [9.247, 1.885, 23.942], [10.544, 7.131, 23.57], [10.546, 10.631, 23.572], [7.882, 1.882, 22.467], [1.846, 5.338, 18.417], [5.401, 8.699, 19.782], [4.364, 3.62, 19.896], [0.564, 7.383, 14.741], [9.297, 10.631, 21.985], [3.999, 8.885, 23.946], [9.237, 7.32, 19.808], [3.088, 10.604, 18.394], [3.998, 5.388, 23.947], [2.632, 5.385, 22.471], [4.414, 6.88, 19.933], [8.302, 7.465, 15.156], [1.189, 5.382, 23.993], [3.998, 1.885, 23.945], [9.248, 5.384, 23.943], [1.52, 7.134, 22.182], [0.484, 10.282, 14.823], [9.298, 3.632, 21.984], [6.441, 8.881, 23.991], [8.371, 10.834, 18.156], [6.77, 3.631, 22.182], [5.451, 5.249, 20.195], [5.296, 10.631, 23.572], [1.659, 1.997, 18.685], [2.211, 5.694, 16.551], [6.44, 1.882, 23.993], [5.486, 6.639, 17.967], [1.519, 3.632, 22.183], [1.519, 10.634, 22.183], [7.883, 5.382, 22.467], [5.427, 1.858, 20.0], [2.632, 1.883, 22.471], [1.634, 8.79, 18.597], [2.848, 8.969, 20.325], [7.882, 8.882, 22.468], [4.36, 10.533, 19.927], [2.449, 8.892, 16.58], [5.654, 3.55, 18.046], [4.047, 10.633, 21.987], [5.296, 7.131, 23.571], [6.768, 7.132, 22.18], [4.048, 7.135, 21.987], [8.62, 5.405, 20.239], [10.632, 8.92, 19.99], [1.19, 8.882, 23.995], [10.371, 1.908, 16.057], [8.245, 3.265, 18.186], [9.348, 3.537, 19.78], [2.862, 5.388, 20.3], [8.082, 7.569, 18.129], [1.19, 1.881, 23.995], [3.014, 3.577, 18.406], [6.44, 5.381, 23.993], [2.399, 1.621, 16.585], [2.879, 1.826, 20.319], [6.432, 8.627, 18.02], [2.978, 10.624, 14.646], [3.472, 7.578, 14.509], [9.681, 10.609, 16.604], [0.538, 10.692, 18.215], [10.624, 1.842, 20.065], [1.961, 8.792, 14.34], [1.423, 1.502, 14.942], [5.242, 1.337, 15.678], [8.14, 8.996, 20.372], [3.06, 7.197, 18.417], [5.709, 10.622, 18.144], [8.061, 1.827, 20.314], [1.894, 10.245, 9.846], [9.769, 8.576, 12.778], [8.09, 10.337, 15.427], [5.264, 2.886, 14.661], [10.242, 8.656, 16.994], [9.885, 7.01, 16.113], [4.134, 5.788, 12.529], [0.442, 6.794, 18.754], [8.33, 9.093, 13.979], [6.451, 4.979, 17.023], [5.128, 8.74, 16.488]]}, "run_times": ["melt and quench of 2 cells with the learned potential PET-MAD, 64 runs (168 atoms): 2,907 to 5,144 s each on 4 vCPUs (AMD EPYC).", "r²SCAN relaxation, 128 runs (168 atoms): 144 to 926 s each on 16 vCPUs (AMD EPYC, Intel Xeon).", "HSE06 single point, 4 runs (168 atoms): 432 to 620 s each on 16 vCPUs (AMD EPYC)."]}